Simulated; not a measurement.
{"formula": "SrMoSbO6", "space_group": "P-31c", "property": "lattice thermal conductivity", "of": {"temperature_K": 300}, "method": {"name": "the phonons' Boltzmann equation with three-phonon, four-phonon and isotope scattering but none by spins, and wave-like tunnelling between branches, on forces from r²SCAN+U", "program": "The DFT code, phono3py 4.13 and FourPhonon 1.3, with our own scripts for the force constants", "known_error": "In our test of r²SCAN near 300 K on 44 crystals that are bonded in three dimensions, it lay typically 13% above single crystals' measured values and 50% above polycrystals', and one in ten was off by a factor of 2. None of those was a metal or a magnet, or held hydrogen."}, "notes": ["The crystal is taken as perfectly ordered, and any mixing of its elements on one kind of site, as in a solid solution, would usually lower the conductivity, and greatly if their masses differ widely.", "The conductivity is a mean over directions, for the perfect lattice as it is at 0 K, whether or not that survives to this temperature.", "The force constants were fitted to the forces in 40 randomly displaced supercells, with Born charges found by perturbation theory with PBEsol+U, on the crystal as relaxed in that, with a U of 4.38 eV on Mo.", "The strongest bonds set the cubic forces' share, which says little of a loosely held atom.", "The carriers' medians are weighted by the heat that each mode carries, and that of the free path needn't be the product of the other two. These medians follow whichever modes still carry the heat, so more scattering can raise them.", "Branches are counted from the lowest at each wavevector.", "The phonons' mesh has 405 wavevectors, and a listed mode's share of the heat is that of all its equivalent wavevectors together. The modes nearest Γ also stand for the longer waves that the mesh misses, so their shares, and those of the lowest frequencies, depend on the mesh.", "Tunnelling between branches is in the conductivity, and is left out of the shares of the heat and of the medians.", "The heat capacity and the diffusivity too are the vibrations' alone.", "Wavevectors q are in the reciprocal axes of the conventional cell.", "The values leave out spin–orbit coupling.", "The remaining notes are on the crystal's structure and ground state.", "The gap in r²SCAN+U may be too narrow, but a U on Mo or W can also open a gap in a crystal that is really a metal.", "r²SCAN+U can choose the wrong magnetic order, or give one to a crystal that really has none.", "A U can give moments to a compound with one d electron that really has none, as it does the metal SrVO₃, and VO₂, whose ions really pair."], "values": {"conductivity_W_per_m_K": 3.1, "conductivity_by_axis_W_per_m_K": {"a": 3.5, "b": 3.5, "c": 2.1}, "isotopically_pure_conductivity_W_per_m_K": 3.1, "conductivity_in_100_nm_grains_W_per_m_K": 2.5, "conductivity_by_axis_within_one_100_nm_grain_W_per_m_K": {"a": 2.9, "b": 2.9, "c": 1.6}, "frequency_below_which_heat_is_carried_in_100_nm_grains_cm-1": {"50%": 65, "90%": 220}, "percent_of_heat_by_the_lowest_three_branches_in_100_nm_grains": 46, "lattice_thermal_diffusivity_mm2_per_s": 1.4, "isochoric_heat_capacity_MJ_per_m3_K": 2.19, "heat_carriers": {"median_free_path_nm": 16, "median_speed_km_per_s": 2.8, "median_lifetime_ps": 5.9, "percent_of_heat_capacity_that_carries_half_the_heat": 1.1}, "frequency_below_which_heat_is_carried_cm-1": {"50%": 57, "90%": 169}, "percent_of_heat_by_frequency_cm-1": {"0 to 50": 28, "50 to 100": 51, "100 to 150": 8, "150 to 200": 5, "200 to 250": 1, "250 to 300": 2, "over 300": 5}, "percent_of_heat_by_branch": {"1": 16, "2": 18, "3": 17, "4": 12, "5": 11, "6": 5, "7 to 54": 20}, "modes_that_carry_the_most_heat": [{"branch": 3, "at": "q = (1/9, 0, 0)", "equivalent_wavevectors": 6, "frequency_cm-1": 52, "speed_km_per_s": 6.4, "lifetime_ps": 13, "percent_of_heat": 8.9}, {"branch": 4, "at": "q = (1/9, 0, 1/5)", "equivalent_wavevectors": 12, "frequency_cm-1": 57, "speed_km_per_s": 5.9, "lifetime_ps": 7.7, "percent_of_heat": 7.1}, {"branch": 1, "at": "q = (1/9, 0, 1/5)", "equivalent_wavevectors": 12, "frequency_cm-1": 27, "speed_km_per_s": 2.9, "lifetime_ps": 17, "percent_of_heat": 3.9}, {"branch": 3, "at": "q = (0, 0, 1/5)", "equivalent_wavevectors": 2, "frequency_cm-1": 27, "speed_km_per_s": 4.1, "lifetime_ps": 46, "percent_of_heat": 3.6}, {"branch": 2, "at": "q = (1/9, 0, 1/5)", "equivalent_wavevectors": 12, "frequency_cm-1": 29, "speed_km_per_s": 3.2, "lifetime_ps": 12, "percent_of_heat": 3.2}, {"branch": 5, "at": "q = (1/9, 1/9, 0)", "equivalent_wavevectors": 6, "frequency_cm-1": 88, "speed_km_per_s": 5.7, "lifetime_ps": 6.8, "percent_of_heat": 2.5}, {"branch": 5, "at": "q = (1/9, 0, 2/5)", "equivalent_wavevectors": 12, "frequency_cm-1": 68, "speed_km_per_s": 4.6, "lifetime_ps": 5.4, "percent_of_heat": 2.4}, {"branch": 2, "at": "q = (1/9, 0, 2/5)", "equivalent_wavevectors": 12, "frequency_cm-1": 44, "speed_km_per_s": 2.8, "lifetime_ps": 14, "percent_of_heat": 2.3}], "heat_capacity_weighted_anharmonic_linewidth_percent_of_frequency": 3.7, "cubic_forces_at_classical_thermal_displacements_percent_of_harmonic": 15, "four_phonon_percent_of_heat_carrying_phonons_scattering": 4, "tunnelling_percent_of_conductivity": 11}, "structure": {"cell": {"a": 5.324, "c": 10.585}, "sites": [["Sr", "2b", 0, 0, 0], ["Mo", "2c", "1/3", "2/3", 0.25], ["Sb", "2d", "2/3", "1/3", 0.25], ["O", "12i", 0.0013, 0.3878, 0.1464]], "relaxed_in": "r²SCAN+U (U = 2.7 eV on Mo)", "starting_structure": "a calculated one from the Alexandria database"}, "ground_state": {"method": "r²SCAN+U", "program": "dft", "energy_above_hull_meV_per_atom": 89, "magnetic_order": "antiferromagnetic"}, "notes_on_the_results": {"notes": ["The forces are those of the antiferromagnetic state that was calculated, at 0 K. Its spins or orbitals then have less symmetry than the crystal, so the fit averages the force constants over their domains, and misses the harmonic forces by 1.7%. Heat that the spins carry is left out, and so is their scattering of phonons. That scattering would lower the lattice's part, above all where the spins are disordered. In our test at 300 K, MnF₂, MnO and MnTe, and NiO and Fe₂O₃ with a U, came out at 0.7 to 1.4 times their measured conductivities, but Cr₂O₃ at 3.4 times.", "The conductivity would be 4% higher without four-phonon scattering, and 1% higher in the relaxation-time approximation.", "Our own correction for the longest sound waves, which phono3py's mesh samples poorly, gives 12% of the conductivity.", "The grains' walls are taken to scatter every phonon. The conductivity in grains includes 0.35 W/(m K) of tunnelling, which was calculated again with the walls' scattering added to the modes' widths. The values by axis within one grain include tunnelling.", "Tunnelling isn't calculated again for the mean values without four-phonon scattering and with one isotope of each element, but is held at 0.35 W/(m K).", "By the fitted force constants, the lowest optical mode at Γ is 61 cm⁻¹, moving the atoms mostly perpendicular to c, with 40% of its kinetic energy on Sb, 30% on Mo and 30% on O; and the lowest mode of the waves that double the cell, at A, is 41 cm⁻¹, moving the atoms mostly perpendicular to c, with 33% of its kinetic energy on Sb, 25% on Mo, 25% on O and 17% on Sr. A mode can be low because its atoms are heavy, so these shares needn't show which atom is held most loosely.", "A separate calculation of its harmonic spectrum, by frozen waves, found no imaginary mode at its own wavevectors."]}, "run_times": {"this_property": ["Drawing of randomly displaced supercells: 2 s on 4 vCPUs (Intel Xeon).", "r²SCAN+U single point, 44 runs (spin-polarised): from 77 s (108 atoms, 2×2×2 k-mesh) to 6.0 min (180 atoms, 9 k-points) on 16 vCPUs, summing to 1.7 h.", "PBEsol+U single point, 3 runs (36 atoms, spin-polarised): from 11 s (24 k-points) to 22 s (72 k-points) on 16 vCPUs, summing to 53 s.", "PBEsol+U search for the lowest filling of the orbitals (36 atoms, 4 k-points, spin-polarised, light settings): 2.0 min on 4 vCPUs (AMD EPYC).", "PBEsol+U relaxation (36 atoms, 24 k-points, spin-polarised, 7 steps): 24 s on 16 vCPUs (AMD EPYC).", "PBEsol+U single point with band energies, 3 runs (36 atoms, 72 k-points, spin-polarised): from 21 s (bands at 10 k-points) to 39 s (bands at 55 k-points) on 16 vCPUs (AMD EPYC), summing to 94 s.", "PBEsol+U DFPT permittivity and Born charges with their ground state (36 atoms, 36 k-points, further k-points of its own for the field's response, spin-polarised): 1.8 min on 16 vCPUs (AMD EPYC).", "phono3py and FourPhonon, phonon Boltzmann transport with three-phonon scattering and randomly sampled four-phonon processes, after a fit of force constants to given forces (18 atoms, 405 three-phonon q-points): 3.6 min on 16 vCPUs (AMD EPYC).", "Together these used 30 vCPU-hours."]}}